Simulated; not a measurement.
{"formula": "Ca8PdZn2", "space_group": "C2/m", "property": "orbital make-up of the electronic states", "method": {"name": "r²SCAN, with Löwdin's projections of the states", "program": "our DFT code", "known_error": "In our tests on 61 crystals, our DFT code and VASP agreed within 0.05 eV on a centre and 1 point on a share nine times in ten, but another choice of orbitals often changes a share by 10 to 60% of itself, and typically moves a centre by 0.1 eV, or by 0.3 for an early metal's d and 0.7 for a metal's p."}, "notes": ["Our DFT code projects the states on free atoms' orbitals, made orthogonal by Löwdin's method, and our own script averages over energy, so counts and shares are approximate.", "A shell's centre is the mean energy of the middle 80% of its filled states, over all its element's atoms, and its marks are the means around their 10% and 90% points. Its count includes its share of the bonds, so a formally empty shell has one too.", "In our tests against measurement (in arXiv:1505.05245 and arXiv:2007.11150), r²SCAN put the d states of Zn and Cd 1.6 to 3.2 eV too high.", "Energies are from the Fermi level, and states are counted down to −12 eV, or −17 for Zn 3d. A shell may have gaps between its marks, so its centre is a mean and needn't be a level. Weight in a distant band can pull a mark far out, and the centre too.", "Densities of states are of both spins, and are converged to about 5%, except beside narrow peaks and in dips. Those at the Fermi level are averaged over about 0.1 eV, so beside a steep edge they take in its tail.", "The rest of the states lies in shells that aren't named, such as most elements' outer s, or in no orbital, as between the atoms. Most metals' empty p shells aren't projected on, so their neighbours' counts and shares take in part of that weight.", "The empty d shell of Ca is projected on for the shares, and not for the counts.", "The d shell of Ca is wide enough to take in part of the neighbours' states, so its weight at the Fermi level can be too high."], "caution": "The crystal's structure or ground state is in some doubt; see the notes after the results.", "structure": {"cell": {"a": 18.747, "b": 5.304, "c": 7.183, "beta": 106.89}, "sites": [["Ca", "4i", 0.092, 0, 0.4296], ["Ca", "4i", 0.1607, 0, 0.9656], ["Ca", "4i", 0.2915, 0, 0.685], ["Ca", "4i", 0.4688, 0, 0.2023], ["Pd", "2a", 0, 0, 0], ["Zn", "4i", 0.315, 0, 0.282]], "relaxed_in": "r²SCAN", "starting_structure": "a calculated one from the Alexandria database"}, "values": {"filled_shells": {"Pd 4d": {"electrons_per_atom": 9.7, "centre_eV": -2.84, "lower_mark_eV": -2.9, "upper_mark_eV": -2.7}, "Zn 3d": {"electrons_per_atom": 10.0, "centre_eV": -7.04, "lower_mark_eV": -7.1, "upper_mark_eV": -7.0}}, "states_at_the_fermi_level_per_eV_per_atom": 1.05, "mean_states_per_eV_per_atom_in_ranges_from_the_fermi_level": {"−1.5 to 0 eV": 0.58, "−0.3 to 0 eV": 0.95, "0 to 0.3 eV": 0.94, "0 to 1.5 eV": 0.83}, "shares_at_the_fermi_level_percent": {"Ca 3d": 65, "Pd 4d": 1, "the rest": 34}, "states_at_the_fermi_level_per_eV_per_atom_of_its_element": {"Ca 3d": 0.94, "Pd 4d": 0.073, "Zn 3d": 0.005}}, "ground_state": {"method": "r²SCAN", "program": "our DFT code", "energy_above_hull_meV_per_atom": 53, "magnetic_order": "ferromagnetic", "kind_of_order_is_decided_in_this_method": false}, "notes_on_the_results": {"notes": ["Within 1.5 eV of the Fermi level the density of states, per eV and atom and averaged over about 0.1 eV, is highest (1.27) at the upper end of that range. Within 1.5 eV of the Fermi level it is lowest (0.40) at −1.45 eV.", "The remaining notes are on the crystal's structure and ground state.", "The magnetic order is undecided, since no order with opposed spins was tried. DFT often gives a metal weak moments that the real one lacks, so this one's may not be real."]}, "run_times": {"this_property": ["Our DFT code, r²SCAN single point with density of states, 6 runs (11 atoms, 1,690-point k-mesh for the density of states, spin-polarised): from 2.8 min (245 k-points) to 8.0 min (968 k-points) on 16 vCPUs, summing to 31 min.", "Of these, the runs added for the analysis of the shells (methods run: r²SCAN) used 4.5 vCPU-hours.", "Of these, the runs added for the analysis of the Fermi level (methods run: r²SCAN) used 3.7 vCPU-hours.", "A calculation may also rest on runs that weren't added for it."]}}